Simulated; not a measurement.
{"formula": "BaCo(PO4)2", "space_group": "R-3", "property": "magnetocrystalline anisotropy and orbital moments", "method": {"name": "r²SCAN with spin–orbit coupling, by second variation with a local stand-in for r²SCAN's exchange–correlation kernel in the spins' response", "program": "dft", "known_error": "Our tests hardly cover such a crystal, and so don't give its error."}, "notes": ["These values belong to the calculated collinear order, which may well not be the real one, and another order would have others.", "Spin–orbit coupling is added to the collinear state by second variation. In r²SCAN the spin moments within atomic spheres are Co ±0.77 μB. This calculation leaves out the U, so its moments and gap differ from the ground state's. Without spin–orbit coupling, and on a rough k-mesh, the gap is about 0.7 eV.", "Orbital moments are means over a site's atoms, within atomic spheres, in second variation, and positive where parallel to the atom's spin.", "The finest k-mesh has 576 points, with 162 empty bands and a smearing of 0.05 eV.", "The anisotropy is for 0 K, and includes the dipolar energy. We haven't tested the orbital moments against measurements.", "The remaining notes are on the crystal's structure and ground state.", "In our tests on oxides, the gap in r²SCAN with a U missed measured ones by 0.5 eV on average, and was about as often too wide as too narrow.", "r²SCAN+U can choose the wrong magnetic order, or give one to a crystal that really has none."], "caution": "Some of these results are doubtful; see the notes after them.", "values": {"anisotropy_constant_MJ_per_m3": 0.013, "anisotropy_energy_meV_per_magnetic_atom": 0.012, "easy_axis": "[0.04 1 0.51]", "hard_axis": "[1 0.78 −0.03]", "direction_is_clear_of_the_known_error": false, "orbital_moments_μB": {"spins along [0.04 1 0.51]": {"Co": 0.019}, "spins along [−0.56 1 −0.10]": {"Co": 0.042}}}, "structure": {"cell": {"a": 4.715, "c": 22.67}, "sites": [["Ba", "3a", 0, 0, 0], ["Co", "3b", 0, 0, 0.5], ["P", "6c", 0, 0, 0.2346], ["O", "6c", 0, 0, 0.3018], ["O", "18f", 0.0042, 0.3696, 0.8817]], "relaxed_in": "r²SCAN+U (U = 2.3 eV on Co)", "starting_structure": "a calculated one from the Alexandria database"}, "ground_state": {"method": "r²SCAN+U", "program": "dft", "energy_above_hull_meV_per_atom": 91, "magnetic_order": "antiferromagnetic"}, "notes_on_the_results": {"notes": ["In the calculated order, spins are opposed in 2/3 of the Co–Co pairs at 4.72 Å. The real crystal's pattern can be another.", "These values may be far off, even in sign, since it is an insulator whose Co has 3 of one spin's d orbitals, and 2 of the other's, over 80% full.", "The easiest direction comes out as [0.04 1 0.51]. Spins along [−0.56 1 −0.10] cost 0.0115 meV per magnetic atom more, and along [1 0.78 −0.03], the hardest, 0.0403. The barrier between the first two is K = 0.0127 MJ/m³, to within about 0.0001 from the k-points and their smearing. K is less than semilocal functionals usually miss by in an insulator, so which direction is easier isn't settled. The order has less symmetry than the crystal, and this is for the domain whose spins are reversed by the shortest step along [110] and kept by that along b.", "In meV per magnetic atom, the energy along [−0.56 1 −0.10] less that along [0.04 1 0.51] is made of +0.0116 from spin–orbit coupling in second variation and +0.0000 from the dipolar fields of every atom's moment, an anion's too (without a sample's shape). Half the change in each element's spin–orbit energy is Ba −0.0015, Co −0.0098, P −0.0007, O +0.0131. That splits what two elements cause together equally between them, and would add up to the first part if second order were exact. Here the shares add up to +0.0011, which is far from it, so they are at best a rough guide to which element causes the anisotropy.", "The DFT code's own check of how the spins respond is poor here, so second variation may be far off a self-consistent result."]}, "run_times": {"this_property": ["r²SCAN single point with force-theorem magnetic anisotropy, 6 runs (24 atoms, spin-polarised): from 40 s (40 k-points) to 5.5 min (72 k-points, 576-point k-mesh for the non-self-consistent bands) on 16 vCPUs (AMD EPYC), summing to 14 min.", "pymatgen, Ewald sums of magnetic dipoles: 2 s on 4 vCPUs (AMD EPYC).", "Together these used 3.8 vCPU-hours."]}}